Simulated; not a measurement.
{"formula": "MgAl2S4", "space_group": "Pnma", "property": "point defect", "of": {"defect": "Li on Mg's site"}, "method": {"name": "DD-RSH-CAM supercell at one k-point, with the atoms held where r²SCAN left them after a search in PBEsol, and corrected for its size", "program": "VASP 6.6.1, with our DFT code for the band gap and the permittivities, and pydefect 0.10.1 for the correction", "known_error": "Four deep acceptors' levels were 0.4 to 1.2 eV deeper than measured."}, "notes": ["Charges from +3 to −1 were calculated, in a supercell of 112 atoms whose images lie 13.9 Å apart. There, at one mean-value k-point, away from Γ, VASP relaxed 14 defect structures with PBEsol, and then, with r²SCAN, the best at each charge that the defect held. A relaxation stops, often at its first step in the second functional, once it is predicted to gain under 4 meV more in the first or 8 meV in the second, and that gain is counted. One that runs out of steps may have up to 50 meV left. The size correction (after Kumagai and Oba) uses a static permittivity of 9.3 to 10.1 by axis.", "This Li has no valence electron left to give once the defect's charge is −1, so at +1 the further holes are on the host's atoms. Only the nearest neighbours are listed, so longer bonds may be left out.", "The remaining notes are on the crystal's structure and ground state.", "The gap in r²SCAN is typically 20 to 30% too narrow, by our tests."], "caution": "Some of these results are doubtful; see the notes after them.", "structure": {"cell": {"a": 12.549, "b": 7.234, "c": 5.925}, "sites": [["Mg", "4c", 0.2347, 0.25, 0.4979], ["Al", "4a", 0, 0, 0], ["Al", "4c", 0.4149, 0.25, 0.91], ["S", "4c", 0.0739, 0.25, 0.7711], ["S", "4c", 0.4158, 0.25, 0.2868], ["S", "8d", 0.158, 0.5048, 0.2396]], "relaxed_in": "r²SCAN", "starting_structure": "a measured one from the Crystallography Open Database"}, "values": {"host_band_gap_eV": 4.73, "stable_charges": [1, -1], "further_charges_may_be_stable": true, "transition_levels": [{"charges": "+1/-1", "above_valence_band_eV": 1.0, "below_conduction_band_eV": 3.73}]}, "ground_state": {"method": "r²SCAN", "program": "our DFT code", "energy_above_hull_meV_per_atom": 0, "magnetic_order": "none"}, "notes_on_the_results": {"notes": ["VASP then ran DD-RSH-CAM on three of the defect's structures and on the perfect cell, with the atoms held. Those are the states that were stable in r²SCAN or might become so, and the hybrid hasn't tested any other charge. The valence-band top is the perfect cell's highest level, moved by r²SCAN's step from its k-point to the true top, and the gap of 4.7 eV is DD-RSH-CAM's by our DFT code. DD-RSH-CAM's share of exact exchange falls from 100% at short range to 20% at long range, which is the inverse of the crystal's electronic permittivity, and is half way between at 0.4 Å.", "As the Fermi level rises through the gap, the defect's charge goes from +1 to −1. (+1/−1) lies 1.00 eV above the valence-band top and 3.73 eV below the conduction-band bottom. It takes more than one electron at once, but there the charge 0 lies 0.08 eV higher, so near that a negative U isn't shown.", "Counting from the valence-band top, the study from r²SCAN's energies, in HSE06's gap of 4.1 eV, has (+1/0) unsettled at 0.21 eV; (0/−1) at 0.89 eV. That puts (0/−1) 3.17 eV below HSE06's conduction-band bottom. That study's energy at a charge of 0 isn't plain r²SCAN's, whose self-interaction tends to spread a carrier. The trapped hole's energy is taken from its orbital, as calculated in the same structure without that carrier.", "At a charge of −1, it has 6 S at 2.58 to 2.68 Å, where Mg had 6 S at 2.58 to 2.65 Å. At a charge of +1, it has 6 S at 2.43 to 2.71 Å, where Mg had 6 S at 2.58 to 2.65 Å, and 2 S atoms have moved 0.8 Å off their sites, and two S have formed a bond of 2.11 Å.", "With self-interaction taken out, the study in r²SCAN traps a hole 0.89 eV from the valence-band top, at a charge of 0. Methods can differ by half an eV or more on such a carrier, even on one structure.", "The remaining notes are on the crystal's structure and ground state.", "Only estimates put some other structures of this formula higher, so one may still be lower. They rest on stored DFT results in ABINIT's r²SCAN, shifted by a fit to the scale of our DFT code's r²SCAN. Only the shift depends on structures that a learned potential relaxed."]}, "run_times": {"this_property": ["Our DFT code, r²SCAN DFPT permittivity and Born charges with their ground state (28 atoms, 16 k-points, further k-points of its own for the field's response): 2.2 min on 4 vCPUs (Intel Xeon Platinum 8488C).", "Our DFT code, RPA@r²SCAN dielectric matrix at one q-point with its ground state (28 atoms, 2 k-points, 2,244 empty bands, 100 eV screening cutoff): 2.1 min on 16 vCPUs (AMD EPYC).", "Our DFT code, DD-RSH-CAM single point (28 atoms, 18 k-points): 1.8 min on 16 vCPUs (AMD EPYC).", "Our DFT code, DD-RSH-CAM's screened stand-in single point with band energies (28 atoms, 18 k-points, bands at 4 k-points): 3.3 min on 16 vCPUs (AMD EPYC).", "Our DFT code, r²SCAN single point (28 atoms, 16 k-points): 13 s on 4 vCPUs (AMD EPYC).", "Our DFT code, HSE06 single point with band energies (28 atoms, 18 k-points, bands at 4 k-points): 3.2 min on 16 vCPUs (AMD EPYC).", "Our DFT code, r²SCAN single point with band energies (28 atoms, 40 k-points, bands at 4 k-points): 18 s on 4 vCPUs (AMD EPYC).", "Our DFT code, r²SCAN DFPT Γ-point phonons, permittivity and Born charges with their ground state (28 atoms, 16 k-points, further k-points of its own for the field's response): 67 s on 16 vCPUs (AMD EPYC).", "pydefect, finite-size charge corrections, 21 runs: 2 to 4 s each on 4 vCPUs, summing to 51 s.", "Its runs, timed or not, include those on the perfect crystal, and the semilocal search for the defect's structures."]}}